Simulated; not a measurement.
{"property": "adsorption energy", "adsorbate": "NF3", "adsorbate_name": "nitrogen trifluoride", "adsorbate_formula": "F3N", "surface": "a free monolayer of WS₂", "series": ["Adsorption of fluorinating gases on a free monolayer of WS₂, changing the gas", "Adsorption of the compounds MF3 on a free monolayer of WS₂, changing the central atom M", "Adsorption of NF3 on layered materials, changing the material"], "definition": "The energy of the slab with one adsorbate, less those of the relaxed clean slab and the free adsorbate, so that a negative one means binding. It has no zero-point, thermal or spin–orbit term.", "method": "Plane-wave PAW DFT, with a dipole correction and Gaussian smearing of 0.01 eV, extrapolated to none. r²SCAN+rVV10 relaxed the slabs at a cutoff of 570 eV with a shifted 2×2 mesh. rev-vdW-DF2, RPBE-D3, HSE06-D3 and ωB97M-V are self-consistent single points on those structures, at 510 eV (570 for ωB97M-V). D3 is the dftd3 library's, with zero damping for RPBE and Becke–Johnson damping for HSE06. The free adsorbate is in a box, at Γ. The DFT code's cutoffs are the middle of a smooth edge, and its single points have its search for lower electronic states. The slab's runs have no spin, and that with the adsorbate was tested for a magnetic state.", "slab": "The sheet has the bulk crystal's lattice, and one atom is held so that it can't drift. Its cell has 32 S and 16 W, and one adsorbate on one side, which is 0.72 per nm².", "search": "The learned potential PET-MAD with D3 and another learned potential proposed poses from 208 starts and 48 further moves. DFT took a few steps in 10 trials, and went on to relax 4. The search was for the whole molecule, and didn't look for its reactions, whose products may lie much lower. Starts were put in contact, so a barrier may lie between the gas and a structure here.", "known_errors": "Against 9 measured energies of hydrocarbons, N₂ and CO on graphite or graphene, r²SCAN+rVV10 passed our check. It missed them by 0.01 eV on average (3% of their mean), and changes between like cases by 0.02 eV (7%). The other methods' errors in the energies were 6% in rev-vdW-DF2 and 6% in RPBE-D3. None of those adsorbates had F, so this case counts as unchecked. In 76 adsorptions of molecules on silicon and, less often, its oxide and nitride, mostly weak ones, the mean differences from our values corrected to CCSD(T) were 8% (0.05 eV) for r²SCAN+rVV10, 10% for rev-vdW-DF2, 12% for ωB97M-V, 15% for RPBE-D3 and 17% for HSE06-D3. In 70 random cases, two searches that were at least as thorough as this one differed by over 0.05 eV in five (by up to 1.2 eV, or about 50%), and in a sixth only one of them found a minimum with the molecule whole. So a lower structure is missed in a few per cent or more. In 25 cases, 1.3 to 2 times the area moved the energy by 0.02 eV on average (1%), and 0.19 at most. In 27 cases on nine crystalline faces, a slab half as thick again moved it by 0.01 eV on average (1%) and 0.08 at most, but on rutile TiO₂(110) the thickness moved it by up to 0.3 eV (12%).", "adsorption_energy_eV": {"r²SCAN+rVV10": -0.18, "rev-vdW-DF2": -0.15, "RPBE-D3": -0.12, "HSE06-D3": -0.17, "ωB97M-V": -0.19}, "agreement": "The 5 functionals agree on the sign. They span 0.07 eV, or 39% of r²SCAN+rVV10's value.", "in_r²SCAN+rVV10": {"geometry": {"about": "A bond here is a distance within 0.4 Å of the sum of two covalent radii, or 0.3 Å with H.", "binding": "No atom of it is within bonding distance of the surface, and it has no ordinary hydrogen bond.", "pair_that_comes_nearest_to_a_bond_ang": {"adsorbate N to surface S": 3.3}, "height_of_its_lowest_N_over_the_outermost_S_ang": 2.75, "its_most_changed_bonds_free_and_adsorbed_ang": {"F–N": [[1.381, 1.382], [1.381, 1.381], [1.381, 1.381]]}, "largest_move_in_the_slab_but_for_H_ang": {"S": 0.0}, "shortest_distance_to_its_periodic_images_ang": 10.54}, "parts_of_the_energy_eV": {"straining_the_slab": 0.0, "straining_the_adsorbate": 0.0, "joining_the_two_in_those_shapes": -0.18}, "rVV10's_term_within_the_whole_eV": -0.14, "bader_charges_e": {"net_on_the_adsorbate's_atoms": -0.02}, "dipole_of_the_free_adsorbate_debye": 0.22, "shift_of_the_vacuum_level_on_adsorption_eV": 0.04, "vibrations": {"about": "Harmonic and unscaled. The slab is fixed. Modes against the surface are rough, and those under 100 cm⁻¹ aren't listed.", "free_per_cm": [1048, 856, 853, 647, 484, 484], "adsorbed_per_cm": [1037, 849, 848, 645, 482, 482], "change_of_zero_point_energy_on_adsorption_eV": 0.01}, "structure": {"about": "In Å, from the slab's nearest atom, with z along the outward normal.", "cell_ang": [[12.682, 0.0, 0.0], [-6.341, 10.983, 0.0], [0.0, 0.0, 20.0]], "adsorbate": ["N -1.57 0.91 2.76", "F -1.55 -0.33 3.37", "F -0.48 1.53 3.34", "F -2.63 1.53 3.40"], "nearest_atoms_of_the_slab": ["S 0.00 0.00 0.00", "S -1.59 2.75 0.00", "S -3.18 0.00 0.00", "S 1.58 2.75 0.00", "S -1.59 -2.74 0.00", "S -4.76 2.75 0.00", "W -1.59 0.92 -1.56", "S 3.17 0.00 0.00", "S 1.58 -2.74 0.00", "S 0.00 5.49 0.00"]}}, "orbital_levels_from_the_vacuum_eV": {"about": "A thin slab's edges differ from a thick crystal's, and may be those of either face. An empty level within 1.2 eV of the vacuum is left out.", "r²SCAN+rVV10": {"clean_slab_over_the_whole_zone": {"highest_filled": -5.95, "lowest_empty": -3.98}, "free_adsorbate": {"highest_filled": -9.03}, "clean_slab_on_the_mesh": {"highest_filled": -6.01, "lowest_empty": -3.9}, "with_the_adsorbate_on_the_mesh": {"highest_filled": -6.05, "lowest_empty": -3.94, "shares_of_those_on_the_adsorbate": [0.0, 0.0]}}, "HSE06": {"clean_slab_over_the_whole_zone": {"highest_filled": -6.12, "lowest_empty": -3.79}, "free_adsorbate": {"highest_filled": -10.1}, "clean_slab_on_the_mesh": {"highest_filled": -6.19, "lowest_empty": -3.69}, "with_the_adsorbate_on_the_mesh": {"highest_filled": -6.24, "lowest_empty": -3.75, "shares_of_those_on_the_adsorbate": [0.0, 0.0]}}}, "runs_below": "They are those on the slab with its adsorbate, and any that ran out of memory. The references' had like inputs, and are left out with their warnings. The first steps were stopped after six on purpose, which the DFT code can call a failure.", "run_times": ["relaxations with a learned potential, and not DFT (52 atoms): 5 s on one shared H100.", "search for poses with the learned potential PET-MAD-S 1.6.0 and D3 (52 atoms): 558 s on 16 vCPUs (AMD EPYC).", "r²SCAN+rVV10 first steps from several poses in the DFT code, 3 runs (52 atoms): 139 to 285 s each on 8 vCPUs (AMD EPYC).", "r²SCAN+rVV10 forces at displaced structures, for vibrations, in the DFT code (52 atoms): 623 s on 8 vCPUs (AMD EPYC).", "r²SCAN+rVV10 single point, 2 runs (52 atoms): 268 to 324 s each on 8 vCPUs (Intel Xeon).", "rev-vdW-DF2 and RPBE single points (52 atoms): 40 s on 8 vCPUs (AMD EPYC).", "HSE06 single point (52 atoms): 2,017 s on 8 vCPUs (Intel Xeon).", "ωB97M-V single point (52 atoms): 2,939 s on 8 vCPUs (Intel Xeon)."]}